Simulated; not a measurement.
{"formula": "Mg4Ta2O9", "space_group": "P-3c1", "property": "effective masses", "method": {"name": "r²SCAN without spin–orbit coupling or phonons, as the bare bands' conductivity masses, averaged over each edge's carriers at 300 K", "program": "The DFT code and BoltzTraP2 26.3.1"}, "notes": ["A carrier's mass is the harmonic mean over directions.", "The distance to the next band is the least at one k-point, among the states within 0.1 eV of the edge.", "Spin–orbit coupling on its heavy atoms can change the masses markedly.", "The remaining notes are on the crystal's structure and ground state.", "In a wide-gap oxide of Ti, V, Nb, Ta, Mo or W, the gap in r²SCAN is typically 0 to 15% below the measured edge of absorption, by our tests."], "caution": "Some of these results are doubtful; see the notes after them.", "values": {"electron_mass_mₑ": 1.4, "electron_masses_by_direction_mₑ": {"in the ab plane": 1.8, "along c": 1.1}, "electron_density_of_states_mass_mₑ": 1.4, "effective_density_of_conduction_states_at_300_K_per_cm3": 4.1e+19, "conduction_bottom_at": "Γ", "distance_to_the_next_conduction_band_eV": 0.22, "hole_mass_mₑ": 3.4, "hole_masses_by_direction_mₑ": {"in the ab plane": 2.7, "along c": 6.6}, "hole_density_of_states_mass_mₑ": 7.8, "effective_density_of_valence_states_at_300_K_per_cm3": 5.4e+20, "valence_top_at": "K", "distance_to_the_next_valence_band_eV": 0.0}, "structure": {"cell": {"a": 5.155, "c": 14.029}, "sites": [["Mg", "4d", "1/3", "2/3", 0.0162], ["Mg", "4d", "1/3", "2/3", 0.3094], ["Ta", "4c", 0, 0, 0.1427], ["O", "6f", 0.2885, 0, 0.25], ["O", "12g", 0.0287, 0.3467, 0.9153]], "relaxed_in": "r²SCAN", "starting_structure": "a measured one from the Crystallography Open Database"}, "ground_state": {"method": "r²SCAN", "program": "dft", "energy_above_hull_meV_per_atom": 0, "magnetic_order": "none"}, "notes_on_the_results": {"notes": ["The valence band comes within 0.02 eV of its top at Γ too."], "on_the_method": {"known_error": "We have no test on bands as narrow as its holes', whose masses depend strongly on the functional, and whose real carriers often hop as small polarons, while in our tests the electrons' masses of 12 semiconductors were 8% off HSE06's."}}, "run_times": {"this_property": ["r²SCAN single point with band energies, 6 runs (30 atoms, 36 k-points): from 7 s (bands at 25 k-points) to 61 s (bands at 320 k-points) on 16 vCPUs, summing to 2.8 min.", "BoltzTraP2, band interpolation and Boltzmann transport (30 atoms, 12 bands, 393 irreducible k-points): 22 s on 4 vCPUs (Intel Xeon).", "Together these used 45 vCPU-minutes."]}}